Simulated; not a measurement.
{"formula": "HfZrO4", "space_group": "P-1", "property": "point defect", "of": {"defect": "Zr on Hf's site"}, "method": {"name": "DD-RSH-CAM supercell at one k-point, with the atoms relaxed from where r²SCAN left them after a search in PBEsol, and corrected for its size", "program": "VASP 6.6.1, with our DFT code for the band gap and the permittivities, and pydefect 0.10.1 for the correction", "known_error": "This sort of defect wasn't checked systematically, but donors' levels deeper than 0.1 eV were 0.4 eV from measured ones on average, and anion vacancies' 0.2 eV; those tests had no relaxation in the hybrid."}, "notes": ["Charges from +2 to −2 were calculated, in a supercell of 72 atoms whose images lie 9.5 Å apart. There, at one mean-value k-point, away from Γ, VASP relaxed 45 defect structures with PBEsol, and then, with r²SCAN, the best at each charge that the defect held. A relaxation stops, often at its first step in the second functional, once it is predicted to gain under 4 meV more in the first or 8 meV in the second, and that gain is counted. One that runs out of steps may have up to 50 meV left. The size correction (after Kumagai and Oba) uses a static permittivity of 16 to 21 by axis.", "VASP then relaxed the perfect cell and five of the defect's structures in DD-RSH-CAM, on the same lattice. The perfect cell's atoms moved by up to 0.06 Å, which gained 0.13 eV, and the defect's structures were given the same moves beforehand. The valence-band top is the perfect cell's highest level, moved by r²SCAN's step from its k-point to the true top. The gap of 6.51 eV is DD-RSH-CAM's by our DFT code on r²SCAN's structure, plus the 0.11 eV by which relaxing widened it at the cell's k-point. These values leave out spin–orbit coupling, which hardly changes the ground state's gap. DD-RSH-CAM's share of exact exchange falls from 100% at short range to 21% at long range, which is the inverse of the crystal's electronic permittivity, and is half way between at 0.3 Å. Where a band edge is made of d levels whose shell isn't full, DD-RSH-CAM's gap can be far too wide: by 1 to 3 eV in the monoxides from MnO to NiO (Liu et al., 2020, J. Phys.: Condens. Matter 32, 015502). In our tests it is 0.7 eV too wide in TiO₂, whose shell is empty, and in LiCoO₂, whose cobalt has no moment, it is 6.5 eV where HSE06 gives 4.2.", "An electron that might trap itself beside it wasn't sought. This Zr has no valence electron left to give once the defect's charge is 0, so at +2 the further holes are on the host's atoms, some of which may have formed a new bond. Only the nearest neighbours are listed, so longer bonds may be left out.", "The remaining notes are on the crystal's structure and ground state.", "The gap in r²SCAN is typically 20 to 30% too narrow, by our tests."], "caution": "Some of these results are doubtful; see the notes after them.", "values": {"host_band_gap_eV": 6.51, "stable_charges": null, "transition_levels": [{"charges": "+2/0", "above_valence_band_eV": null, "below_conduction_band_eV": null}, {"charges": "0/-1", "above_valence_band_eV": 6.12, "below_conduction_band_eV": 0.39}, {"charges": "-1/-2", "above_valence_band_eV": 6.27, "below_conduction_band_eV": 0.24}]}, "structure": {"cell": {"a": 5.134, "b": 5.204, "c": 5.313, "alpha": 89.89, "beta": 80.57, "gamma": 89.85}, "sites": [["Hf", "2i", 0.223, 0.4588, 0.2084], ["Zr", "2i", 0.2246, 0.0427, 0.7095], ["O", "2i", 0.0505, 0.7553, 0.9783], ["O", "2i", 0.052, 0.7404, 0.4781], ["O", "2i", 0.429, 0.1673, 0.3436], ["O", "2i", 0.4319, 0.3343, 0.8448]], "relaxed_in": "r²SCAN", "starting_structure": "an ordered model of a disordered alloy, made by putting other elements into a structure from the Materials Project or the Crystallography Open Database and relaxing it with the learned potential PET-OMat"}, "ground_state": {"method": "r²SCAN", "program": "our DFT code", "energy_above_hull_meV_per_atom": 0, "magnetic_order": "none"}, "notes_on_the_results": {"notes": ["The study in r²SCAN has these doubts. The energy at a charge of −1 turns on whether one of its orbitals shifts with a band edge from r²SCAN to HSE06, so neither that nor its levels are settled. At a charge of +2, but for the move of the valence-band top to HSE06's, holes are bound hardly more deeply than in the perfect crystal, if at all, and may lie on the host. So that charge isn't counted. Whether a charge more positive than 0 is stable isn't known, since that turns on an energy that this method can't give. Whether a charge more negative than 0 is stable isn't known, since that turns on an energy that this method can't give. The hybrid started only from its structures, so a level beside a charge of +2 isn't settled here either.", "With r²SCAN, VASP also ran the states that are stable or nearly so in a larger supercell, of 144 atoms whose images lie 12.4 Å apart, but at a charge of −2, a carrier that was held in the first cell didn't stay localised there. So they all keep the first cell's energies, of which that state's is less sure than usual.", "As the Fermi level rises through the gap, the defect's charge seems to go from +2 to 0, then −1, then −2. (+2/0) isn't settled, and came out 1.29 eV above the valence-band top and 5.22 eV below the conduction-band bottom. It takes more than one electron at once (negative U), and there the charge +1 lies 0.19 eV higher. (0/−1) lies 6.12 eV above the valence-band top and 0.39 eV below the conduction-band bottom. (−1/−2) lies 6.27 eV above the valence-band top and 0.24 eV below the conduction-band bottom.", "Counting from the valence-band top, the study from r²SCAN's energies, in HSE06's gap of 5.4 eV, has (+2/0) at 0.43 eV; (0/−1) at 5.20 eV. That puts (+2/0) 4.95 eV and (0/−1) 0.18 eV below HSE06's conduction-band bottom. Not all of that study's levels are settled.", "At a charge of 0, it has 7 O at 2.04 to 2.28 Å, where Hf had 7 O at 2.04 to 2.26 Å. At a charge of −1, with one unpaired electron and 47% of the atoms' spin on one Zr, it has 7 O at 2.09 to 2.31 Å, where Hf had 7 O at 2.04 to 2.26 Å. At a charge of −2, it has 7 O at 2.08 to 2.34 Å, where Hf had 7 O at 2.04 to 2.26 Å. At a charge of +2, it has 7 O at 2.05 to 2.28 Å, where Hf had 7 O at 2.04 to 2.26 Å, and one O atom has moved 1.0 Å off its site.", "The defect's own relaxation in DD-RSH-CAM gained 0.06 eV at +2, 0.12 eV at +1, 0.00 eV at 0, 0.14 eV at −1 and 0.32 eV at −2.", "The following capture's numbers are only for information, and aren't settled, since one of its two states isn't counted as stable. At a charge of +2 the defect can capture an electron from the conduction-band bottom, which frees 5.04 eV. The atoms then move, by 5.7 amu^½ Å in mass-weighted distance, and give 4.18 eV to phonons, so the emission peaks at 0.86 eV. Of that relaxation, 0.30 eV is the correction for the cell's size, mostly for the ions' polarisation beyond it. The motion and its forces are only those within the cell. By the forces that set off that motion, the phonons' mean energy is 44 meV, and so the Huang–Rhys factor is 96. That makes the band 1.01 eV wide at half its height in the cold, and 1.21 eV at 300 K. The two states' parabolas cross 0.04 eV up, which is the classical barrier to capture without light. Any error in DD-RSH-CAM's gap passes into these energies. This capture is at the level (+2/+1), 1.47 eV above the valence-band top and 5.04 eV below the conduction-band bottom. That isn't among the levels above, since the state at a charge of +1 misses being stable by 0.19 eV where it comes nearest. In that state, with one unpaired electron and 76% of the atoms' spin on one O, it has 7 O at 2.04 to 2.29 Å, where Hf had 7 O at 2.04 to 2.26 Å.", "Where Zr has a partly filled d or f shell, its levels are less sure, since its starting structures and spins are r²SCAN's, and a hybrid too can misplace such a shell. That near the conduction-band bottom, and at so high a charge, (−1/−2) may not lie in the gap at all, given the error of the correction for the cell's size.", "The charge −1 is stable by only 0.07 eV, which is within this method's error, so it may not be stable at all. In the study in r²SCAN, the last electron at a charge of −1 and −2 is bound hardly more deeply, if at all, than one that traps itself in the perfect crystal, which gains 0.17 eV with its self-interaction avoided. So it may belong or pass to the host, and those charges may not be stable."]}, "run_times": {"this_property": ["Our DFT code, r²SCAN DFPT permittivity and Born charges with their ground state (12 atoms, 72 k-points, further k-points of its own for the field's response): 8 s on 16 vCPUs (AMD EPYC).", "Our DFT code, RPA@r²SCAN dielectric matrix at one q-point with its ground state (12 atoms, 4 k-points, 1,257 empty bands, 150 eV screening cutoff): 18 s on 16 vCPUs (AMD EPYC).", "Our DFT code, DD-RSH-CAM single point (12 atoms, 48 k-points): 54 s on 16 vCPUs (AMD EPYC).", "Our DFT code, DD-RSH-CAM's screened stand-in single point with band energies (12 atoms, 48 k-points, bands at 5 k-points): 77 s on 16 vCPUs (AMD EPYC).", "Our DFT code, r²SCAN single point (12 atoms, 72 k-points): 6 s on 4 vCPUs (AMD EPYC).", "Our DFT code, HSE06 single point with band energies (12 atoms, 48 k-points, bands at 5 k-points): 41 s on 16 vCPUs (AMD EPYC).", "Our DFT code, r²SCAN single point with band energies (12 atoms, 160 k-points, bands at 4 k-points): 9 s on 4 vCPUs (AMD EPYC).", "Our DFT code, r²SCAN DFPT Γ-point phonons, permittivity and Born charges with their ground state (12 atoms, 72 k-points, further k-points of its own for the field's response): 25 s on 16 vCPUs (AMD EPYC).", "pydefect, finite-size charge corrections, 62 runs: 2 to 5 s each on 4 vCPUs, summing to 2.3 min.", "Its runs, timed or not, include those on the perfect crystal, and the semilocal search for the defect's structures."]}}